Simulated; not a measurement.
{"material": "amorphous Be₀.₇Si₀.₃O₁.₃ on GaN", "family": "amorphous insulators on GaN and silicon carbide", "design": {"channel": "GaN", "host": "Be", "guest": "Si", "share": 0.3, "nitrogen": 0}, "what": "one periodic stack of amorphous Be₀.₇Si₀.₃O₁.₃ and GaN(0001), with two interfaces", "formula": "Be42Ga120H18N120O87Si18", "method": "Quenched from the melt with the learned potential PET-MAD, and partly relaxed in r²SCAN with the channel's inner planes held. The barriers use this stack's line-up, HSE06 edges for the channel, and dielectric-dependent PBE0 edges for the vibrating glass. The channel is two mirrored halves, whose backs are capped with hydrogen and face each other across a gap.", "check_against_measurements": {"summary": "Barriers for holes were compared with 18 photoemission values from three groups, mostly of simple oxides on GaN. A change of insulator within one group's values was 0.63 eV off, against 1.03 eV for predicting no change, but among the metal oxides alone it was hardly better than predicting no change. Barriers for electrons failed the same check (1.6 eV off, no better than no change), and oxynitrides, the interface's own dipole and the other properties are unchecked.", "properties": {"barrier for holes": {"bar": "missed, with an error in a change of 0.63 eV, where 0.5 was allowed and predicting no change gives 1.03", "least_change_taken_as_resolved": "0.65 eV"}}, "failed": {"barrier for electrons": "an error in a change of 1.63 eV, against a bar of 0.50 and 1.60 for predicting no change"}}, "known_limit": "Against 12 measured cases on GaN and SiC, ten of this method's conduction edges were within about 0.8 eV, as often high as low. MgO's was about 3 eV too low, and that of an oxide of Al and Ti 1.5 eV too high. So a change in the barrier for electrons between insulators was no better than predicting none.", "caveats": ["By our own rule, a cell is partly crystallised if its cations' strongest Bragg peak is over half a perfect crystal's. Glassy ones have 0.15 to 0.4 of it, and some lie between.", "The hybrid's gaps of these glasses can miss those of real films by about 2 eV either way. Silica's is 9.9 eV against a measured 8.9 (Afanas'ev and Stesmans, 2000), and MgO's barriers on GaN are 2.3 eV for holes and 0.1 for electrons, against a measured 1.2 and 2.8 (Supardan and colleagues, 2019)."], "quench_ps": 14.1, "partly_crystallised": false, "strongest_bragg_peak_of_the_cations": 0.171, "barriers_ev": {"electrons": 4.538, "holes": 0.864}, "r2scan_gap_at_one_k_point_ev": 1.113, "largest_force_left_ev_angstrom": 0.101, "structure_from_learned_potential": {"lattice_angstrom": [[9.567, 5.524, 0.0], [-9.567, 5.524, 0.0], [0.0, 0.0, 46.447]], "sites_fractional": [["Ga", 0.0054, 0.5016, 0.6004], ["Ga", 0.1722, 0.8408, 0.6027], ["Ga", 0.9994, 0.0057, 0.6018], ["Ga", 0.1717, 0.3418, 0.6051], ["Ga", 0.3368, 0.6697, 0.6021], ["Ga", 0.3408, 0.174, 0.6033], ["Ga", 0.5044, 0.5025, 0.6062], ["Ga", 0.6614, 0.8317, 0.6048], ["Ga", 0.5018, 0.0048, 0.6015], ["Ga", 0.6771, 0.3448, 0.6049], ["Ga", 0.8444, 0.6715, 0.6042], ["Ga", 0.8306, 0.1636, 0.6033], ["N", 0.1713, 0.6733, 0.5895], ["N", 0.3361, 0.0054, 0.589], ["N", 0.1715, 0.1736, 0.5912], ["N", 0.339, 0.5037, 0.5898], ["N", 0.5005, 0.8378, 0.5891], ["N", 0.508, 0.3383, 0.5904], ["N", 0.6738, 0.6698, 0.5921], ["N", 0.8275, 0.9972, 0.5893], ["N", 0.67, 0.1734, 0.5907], ["N", 0.8403, 0.5067, 0.5885], ["N", 0.005, 0.8405, 0.5901], ["N", 0.999, 0.3292, 0.5899], ["Ga", 0.1678, 0.6681, 0.5475], ["Ga", 0.3335, 0.0009, 0.5474], ["Ga", 0.1679, 0.1683, 0.5485], ["Ga", 0.3344, 0.4999, 0.5482], ["Ga", 0.5004, 0.8337, 0.5475], ["Ga", 0.5016, 0.3346, 0.5485], ["Ga", 0.6674, 0.6666, 0.5491], ["Ga", 0.8316, 0.9991, 0.5477], ["Ga", 0.6676, 0.1685, 0.5482], ["Ga", 0.8333, 0.5007, 0.5474], ["Ga", 0.0001, 0.8336, 0.5479], ["Ga", 1.0, 0.3319, 0.5479], ["N", 0.0, 0.5, 0.5344], ["N", 0.1667, 0.8333, 0.5344], ["N", 0.0, 0.0, 0.5344], ["N", 0.1667, 0.3333, 0.5344], ["N", 0.3333, 0.6667, 0.5344], ["N", 0.3333, 0.1667, 0.5344], ["N", 0.5, 0.5, 0.5344], ["N", 0.6667, 0.8333, 0.5344], ["N", 0.5, 0.0, 0.5344], ["N", 0.6667, 0.3333, 0.5344], ["N", 0.8333, 0.6667, 0.5344], ["N", 0.8333, 0.1667, 0.5344], ["Ga", 0.0, 0.5, 0.4922], ["Ga", 0.1667, 0.8333, 0.4922], ["Ga", 0.0, 0.0, 0.4922], ["Ga", 0.1667, 0.3333, 0.4922], ["Ga", 0.3333, 0.6667, 0.4922], ["Ga", 0.3333, 0.1667, 0.4922], ["Ga", 0.5, 0.5, 0.4922], ["Ga", 0.6667, 0.8333, 0.4922], ["Ga", 0.5, 0.0, 0.4922], ["Ga", 0.6667, 0.3333, 0.4922], ["Ga", 0.8333, 0.6667, 0.4922], ["Ga", 0.8333, 0.1667, 0.4922], ["N", 0.1667, 0.6667, 0.4785], ["N", 0.3333, 1.0, 0.4785], ["N", 0.1667, 0.1667, 0.4785], ["N", 0.3333, 0.5, 0.4785], ["N", 0.5, 0.8333, 0.4785], ["N", 0.5, 0.3333, 0.4785], ["N", 0.6667, 0.6667, 0.4785], ["N", 0.8333, 1.0, 0.4785], ["N", 0.6667, 0.1667, 0.4785], ["N", 0.8333, 0.5, 0.4785], ["N", 0.0, 0.8333, 0.4785], ["N", 1.0, 0.3333, 0.4785], ["Ga", 0.1667, 0.6667, 0.4363], ["Ga", 0.3333, 1.0, 0.4363], ["Ga", 0.1667, 0.1667, 0.4363], ["Ga", 0.3333, 0.5, 0.4363], ["Ga", 0.5, 0.8333, 0.4363], ["Ga", 0.5, 0.3333, 0.4363], ["Ga", 0.6667, 0.6667, 0.4363], ["Ga", 0.8333, 1.0, 0.4363], ["Ga", 0.6667, 0.1667, 0.4363], ["Ga", 0.8333, 0.5, 0.4363], ["Ga", 0.0, 0.8333, 0.4363], ["Ga", 1.0, 0.3333, 0.4363], ["N", 0.0, 0.5, 0.4225], ["N", 0.1667, 0.8333, 0.4225], ["N", 0.0, 0.0, 0.4225], ["N", 0.1667, 0.3333, 0.4225], ["N", 0.3333, 0.6667, 0.4225], ["N", 0.3333, 0.1667, 0.4225], ["N", 0.5, 0.5, 0.4225], ["N", 0.6667, 0.8333, 0.4225], ["N", 0.5, 0.0, 0.4225], ["N", 0.6667, 0.3333, 0.4225], ["N", 0.8333, 0.6667, 0.4225], ["N", 0.8333, 0.1667, 0.4225], ["Ga", 0.0, 0.5, 0.3804], ["Ga", 0.1667, 0.8333, 0.3804], ["Ga", 0.0, 0.0, 0.3804], ["Ga", 0.1667, 0.3333, 0.3804], ["Ga", 0.3333, 0.6667, 0.3804], ["Ga", 0.3333, 0.1667, 0.3804], ["Ga", 0.5, 0.5, 0.3804], ["Ga", 0.6667, 0.8333, 0.3804], ["Ga", 0.5, 0.0, 0.3804], ["Ga", 0.6667, 0.3333, 0.3804], ["Ga", 0.8333, 0.6667, 0.3804], ["Ga", 0.8333, 0.1667, 0.3804], ["N", 0.1667, 0.6667, 0.3666], ["N", 0.3333, 1.0, 0.3666], ["N", 0.1667, 0.1667, 0.3666], ["N", 0.3333, 0.5, 0.3666], ["N", 0.5, 0.8333, 0.3666], ["N", 0.5, 0.3333, 0.3666], ["N", 0.6667, 0.6667, 0.3666], ["N", 0.8333, 1.0, 0.3666], ["N", 0.6667, 0.1667, 0.3666], ["N", 0.8333, 0.5, 0.3666], ["N", 0.0, 0.8333, 0.3666], ["N", 1.0, 0.3333, 0.3666], ["H", 0.3333, 1.0, 0.3447], ["H", 0.1667, 0.1667, 0.3447], ["H", 0.3333, 0.5, 0.3447], ["H", 0.5, 0.8333, 0.3447], ["H", 0.6667, 0.6667, 0.3447], ["H", 0.6667, 0.1667, 0.3447], ["H", 0.8333, 0.5, 0.3447], ["H", 0.0, 0.8333, 0.3447], ["H", 1.0, 0.3333, 0.3447], ["Ga", 0.9993, 0.5007, 0.0019], ["Ga", 0.1677, 0.8326, 0.0029], ["Ga", 0.0027, 0.0092, 0.0024], ["Ga", 0.1654, 0.3324, 0.0023], ["Ga", 0.3278, 0.6593, 0.001], ["Ga", 0.3247, 0.1573, 0.0006], ["Ga", 0.4958, 0.4946, 0.0025], ["Ga", 0.6667, 0.8304, 0.0062], ["Ga", 0.4959, 0.9896, 0.9967], ["Ga", 0.6645, 0.3401, 0.9983], ["Ga", 0.8424, 0.6687, 0.9977], ["Ga", 0.8262, 0.1605, 0.9958], ["N", 0.1679, 0.6662, 0.0158], ["N", 0.3378, 0.9981, 0.0141], ["N", 0.1695, 0.1709, 0.0162], ["N", 0.3323, 0.4981, 0.0156], ["N", 0.4978, 0.827, 0.0137], ["N", 0.4936, 0.3261, 0.0136], ["N", 0.6703, 0.6633, 0.0123], ["N", 0.8277, 0.9993, 0.0147], ["N", 0.6609, 0.1661, 0.0102], ["N", 0.8328, 0.5013, 0.0141], ["N", 0.0008, 0.8392, 0.0143], ["N", 0.9928, 0.327, 0.0127], ["Ga", 0.1669, 0.6665, 0.0569], ["Ga", 0.3348, 0.0003, 0.0559], ["Ga", 0.1679, 0.1676, 0.0571], ["Ga", 0.3329, 0.4998, 0.0569], ["Ga", 0.4983, 0.8332, 0.0564], ["Ga", 0.4992, 0.3311, 0.0558], ["Ga", 0.6681, 0.6653, 0.0562], ["Ga", 0.8339, 0.002, 0.0567], ["Ga", 0.6659, 0.1667, 0.054], ["Ga", 0.8331, 0.5001, 0.0558], ["Ga", 0.9998, 0.834, 0.0561], ["Ga", 0.9982, 0.3317, 0.0554], ["N", 0.0, 0.5, 0.0697], ["N", 0.1667, 0.8333, 0.0697], ["N", 0.0, 0.0, 0.0697], ["N", 0.1667, 0.3333, 0.0697], ["N", 0.3333, 0.6667, 0.0697], ["N", 0.3333, 0.1667, 0.0697], ["N", 0.5, 0.5, 0.0697], ["N", 0.6667, 0.8333, 0.0697], ["N", 0.5, 0.0, 0.0697], ["N", 0.6667, 0.3333, 0.0697], ["N", 0.8333, 0.6667, 0.0697], ["N", 0.8333, 0.1667, 0.0697], ["Ga", 0.0, 0.5, 0.1118], ["Ga", 0.1667, 0.8333, 0.1118], ["Ga", 0.0, 0.0, 0.1118], ["Ga", 0.1667, 0.3333, 0.1118], ["Ga", 0.3333, 0.6667, 0.1118], ["Ga", 0.3333, 0.1667, 0.1118], ["Ga", 0.5, 0.5, 0.1118], ["Ga", 0.6667, 0.8333, 0.1118], ["Ga", 0.5, 0.0, 0.1118], ["Ga", 0.6667, 0.3333, 0.1118], ["Ga", 0.8333, 0.6667, 0.1118], ["Ga", 0.8333, 0.1667, 0.1118], ["N", 0.1667, 0.6667, 0.1256], ["N", 0.3333, 1.0, 0.1256], ["N", 0.1667, 0.1667, 0.1256], ["N", 0.3333, 0.5, 0.1256], ["N", 0.5, 0.8333, 0.1256], ["N", 0.5, 0.3333, 0.1256], ["N", 0.6667, 0.6667, 0.1256], ["N", 0.8333, 1.0, 0.1256], ["N", 0.6667, 0.1667, 0.1256], ["N", 0.8333, 0.5, 0.1256], ["N", 0.0, 0.8333, 0.1256], ["N", 1.0, 0.3333, 0.1256], ["Ga", 0.1667, 0.6667, 0.1677], ["Ga", 0.3333, 1.0, 0.1677], ["Ga", 0.1667, 0.1667, 0.1677], ["Ga", 0.3333, 0.5, 0.1677], ["Ga", 0.5, 0.8333, 0.1677], ["Ga", 0.5, 0.3333, 0.1677], ["Ga", 0.6667, 0.6667, 0.1677], ["Ga", 0.8333, 1.0, 0.1677], ["Ga", 0.6667, 0.1667, 0.1677], ["Ga", 0.8333, 0.5, 0.1677], ["Ga", 0.0, 0.8333, 0.1677], ["Ga", 1.0, 0.3333, 0.1677], ["N", 0.0, 0.5, 0.1815], ["N", 0.1667, 0.8333, 0.1815], ["N", 0.0, 0.0, 0.1815], ["N", 0.1667, 0.3333, 0.1815], ["N", 0.3333, 0.6667, 0.1815], ["N", 0.3333, 0.1667, 0.1815], ["N", 0.5, 0.5, 0.1815], ["N", 0.6667, 0.8333, 0.1815], ["N", 0.5, 0.0, 0.1815], ["N", 0.6667, 0.3333, 0.1815], ["N", 0.8333, 0.6667, 0.1815], ["N", 0.8333, 0.1667, 0.1815], ["Ga", 0.0, 0.5, 0.2237], ["Ga", 0.1667, 0.8333, 0.2237], ["Ga", 0.0, 0.0, 0.2237], ["Ga", 0.1667, 0.3333, 0.2237], ["Ga", 0.3333, 0.6667, 0.2237], ["Ga", 0.3333, 0.1667, 0.2237], ["Ga", 0.5, 0.5, 0.2237], ["Ga", 0.6667, 0.8333, 0.2237], ["Ga", 0.5, 0.0, 0.2237], ["Ga", 0.6667, 0.3333, 0.2237], ["Ga", 0.8333, 0.6667, 0.2237], ["Ga", 0.8333, 0.1667, 0.2237], ["N", 0.1667, 0.6667, 0.2374], ["N", 0.3333, 1.0, 0.2374], ["N", 0.1667, 0.1667, 0.2374], ["N", 0.3333, 0.5, 0.2374], ["N", 0.5, 0.8333, 0.2374], ["N", 0.5, 0.3333, 0.2374], ["N", 0.6667, 0.6667, 0.2374], ["N", 0.8333, 1.0, 0.2374], ["N", 0.6667, 0.1667, 0.2374], ["N", 0.8333, 0.5, 0.2374], ["N", 0.0, 0.8333, 0.2374], ["N", 1.0, 0.3333, 0.2374], ["H", 0.3333, 1.0, 0.2594], ["H", 0.1667, 0.1667, 0.2594], ["H", 0.3333, 0.5, 0.2594], ["H", 0.5, 0.8333, 0.2594], ["H", 0.6667, 0.6667, 0.2594], ["H", 0.6667, 0.1667, 0.2594], ["H", 0.8333, 0.5, 0.2594], ["H", 0.0, 0.8333, 0.2594], ["H", 1.0, 0.3333, 0.2594], ["O", 0.8358, 0.2744, 0.9089], ["Be", 0.9295, 0.5229, 0.8052], ["Be", 0.2917, 0.4126, 0.7703], ["O", 0.183, 0.3652, 0.9615], ["Be", 0.3431, 0.4889, 0.9487], ["Be", 0.4621, 0.0185, 0.9351], ["Be", 0.2089, 0.0949, 0.7316], ["O", 0.0429, 0.5701, 0.7809], ["O", 0.4988, 0.8313, 0.8402], ["O", 0.346, 0.2245, 0.7334], ["O", 0.0334, 0.5362, 0.9636], ["O", 0.3263, 0.9919, 0.9211], ["Be", 0.4499, 0.7119, 0.7103], ["O", 0.9117, 0.514, 0.6888], ["O", 0.9744, 0.6188, 0.8325], ["O", 0.3681, 0.1701, 0.6431], ["Be", 0.0405, 0.8111, 0.659], ["Be", 0.1922, 0.6878, 0.7871], ["Be", 0.9167, 0.8291, 0.9418], ["O", 0.284, 0.8131, 0.7641], ["O", 0.7379, 0.8958, 0.8121], ["Be", 0.6719, 0.7559, 0.9304], ["Be", 0.3256, 0.5801, 0.8101], ["Be", 0.3643, 0.8378, 0.8345], ["O", 0.8299, 0.9518, 0.6894], ["O", 0.9664, 0.0047, 0.6401], ["Be", 0.3822, 0.311, 0.7059], ["Be", 0.0374, 0.3156, 0.8396], ["Be", 0.1008, 0.5845, 0.8376], ["Si", 0.1562, 0.6184, 0.9012], ["O", 0.0008, 0.1929, 0.6806], ["O", 0.0229, 0.5087, 0.6401], ["O", 0.0835, 0.2217, 0.8194], ["O", 0.2766, 0.282, 0.6812], ["O", 0.8153, 0.6686, 0.87], ["O", 0.5304, 0.5225, 0.8732], ["Be", 0.1696, 0.5193, 0.6549], ["O", 0.3344, 0.4446, 0.8306], ["O", 0.1354, 0.9408, 0.7479], ["Si", 0.8909, 0.0591, 0.6614], ["O", 0.2551, 0.6875, 0.8177], ["O", 0.7852, 0.103, 0.6438], ["Be", 0.6995, 0.3472, 0.7644], ["Si", 0.8876, 0.512, 0.6549], ["O", 0.2556, 0.1036, 0.9635], ["O", 0.3532, 0.9685, 0.8363], ["O", 0.1057, 0.6966, 0.7223], ["O", 0.3613, 0.4924, 0.915], ["O", 0.7422, 0.2645, 0.7453], ["Be", 0.7336, 0.1895, 0.9319], ["Si", 0.6142, 0.3717, 0.806], ["O", 0.471, 0.6226, 0.6868], ["O", 0.2296, 0.4931, 0.7834], ["Be", 0.4212, 0.3283, 0.7592], ["Be", 0.4127, 0.7714, 0.9427], ["Be", 0.492, 0.4947, 0.8412], ["O", 0.6353, 0.1019, 0.6905], ["Si", 0.3497, 0.0232, 0.6564], ["Si", 0.415, 0.1291, 0.8437], ["O", 0.8094, 0.8798, 0.9408], ["Si", 0.9866, 0.2972, 0.9027], ["O", 0.3563, 0.0074, 0.6898], ["Si", 0.9924, 0.9541, 0.7498], ["O", 0.784, 0.119, 0.9571], ["Be", 0.4166, 0.6495, 0.9088], ["Be", 0.0939, 0.2131, 0.9487], ["Be", 0.4217, 0.3399, 0.6631], ["O", 0.029, 0.2903, 0.8708], ["Be", 0.0304, 0.6716, 0.9502], ["O", 0.001, 0.0883, 0.9681], ["O", 0.4687, 0.1807, 0.8756], ["O", 0.1694, 0.5441, 0.6872], ["O", 0.3138, 0.6196, 0.9613], ["Be", 0.5728, 0.5496, 0.6801], ["O", 0.6712, 0.6108, 0.9221], ["O", 0.1512, 0.5976, 0.8683], ["O", 0.166, 0.3783, 0.6431], ["O", 0.4592, 0.9186, 0.9593], ["Si", 0.5754, 0.8355, 0.811], ["O", 0.4767, 0.4875, 0.9626], ["O", 0.4927, 0.0213, 0.6419], ["Si", 0.5876, 0.4651, 0.9414], ["O", 0.0792, 0.8348, 0.8686], ["O", 0.7432, 0.3852, 0.6425], ["O", 0.8393, 0.1317, 0.7278], ["O", 0.9622, 0.0068, 0.7803], ["O", 0.6737, 0.4219, 0.9626], ["O", 0.9707, 0.2723, 0.7751], ["O", 0.0014, 0.8514, 0.6861], ["Be", 0.6821, 0.599, 0.8848], ["O", 0.7744, 0.4188, 0.7945], ["Be", 0.8711, 0.8971, 0.8077], ["O", 0.2828, 0.279, 0.784], ["O", 0.5833, 0.1609, 0.9285], ["O", 0.326, 0.6598, 0.6421], ["Be", 0.0702, 0.8148, 0.8996], ["O", 0.5415, 0.9234, 0.7864], ["O", 0.4624, 0.7364, 0.7432], ["O", 0.3032, 0.187, 0.8361], ["O", 0.5002, 0.4785, 0.6442], ["O", 0.5206, 0.3974, 0.6911], ["O", 0.859, 0.8272, 0.7339], ["O", 0.3183, 0.7141, 0.9119], ["Be", 0.14, 0.4943, 0.9513], ["Si", 0.055, 0.5498, 0.7074], ["Be", 0.4732, 0.6275, 0.7644], ["Be", 0.0702, 0.4424, 0.7895], ["O", 0.1012, 0.4615, 0.9174], ["Be", 0.1683, 0.8147, 0.7428], ["O", 0.495, 0.3481, 0.9172], ["O", 0.5494, 0.2249, 0.8223], ["O", 0.5925, 0.4877, 0.8204], ["O", 0.1954, 0.8892, 0.6432], ["O", 0.06, 0.0925, 0.7285], ["Be", 0.5096, 0.2132, 0.906], ["O", 0.1678, 0.8254, 0.9634], ["O", 0.0034, 0.1815, 0.9223], ["Si", 0.4514, 0.8718, 0.7576], ["Be", 0.0027, 0.1627, 0.7901], ["O", 0.0609, 0.9125, 0.9253], ["O", 0.9185, 0.6697, 0.6421], ["O", 0.0275, 0.4281, 0.8227], ["O", 0.4534, 0.8253, 0.6887], ["Si", 0.9485, 0.7391, 0.848], ["Si", 0.8488, 0.8093, 0.698], ["Si", 0.8973, 0.2784, 0.7451], ["O", 0.6049, 0.8087, 0.6428], ["Be", 0.4395, 0.4341, 0.8981], ["Be", 0.4785, 0.9802, 0.6998], ["Si", 0.2541, 0.2798, 0.8188], ["O", 0.4283, 0.4809, 0.7534], ["O", 0.558, 0.3366, 0.7717], ["Si", 0.2079, 0.9665, 0.9435], ["O", 0.9024, 0.7028, 0.9598], ["O", 0.9345, 0.8247, 0.8217], ["O", 0.5178, 0.9946, 0.734], ["Si", 0.4675, 0.7302, 0.6627], ["O", 0.4866, 0.673, 0.797], ["O", 0.5378, 0.7566, 0.928], ["O", 0.0644, 0.6828, 0.9158], ["Be", 0.8759, 0.0493, 0.945], ["Be", 0.6777, 0.1183, 0.7229], ["Be", 0.6449, 0.0884, 0.6594], ["O", 0.0082, 0.4182, 0.7295], ["Be", 0.1567, 0.2925, 0.6702], ["Be", 0.9448, 0.1053, 0.7101], ["O", 0.7248, 0.6698, 0.6864]]}, "structure_after_r2scan": {"lattice_angstrom": [[9.567, 5.524, 0.0], [-9.567, 5.524, 0.0], [0.0, 0.0, 46.447]], "sites_fractional": [["Ga", 0.0038, 0.5, 0.6007], ["Ga", 0.1707, 0.8391, 0.6029], ["Ga", 0.9982, 0.0047, 0.6022], ["Ga", 0.1703, 0.3399, 0.6054], ["Ga", 0.3354, 0.6678, 0.6028], ["Ga", 0.3397, 0.1722, 0.6036], ["Ga", 0.5015, 0.4993, 0.6061], ["Ga", 0.6595, 0.8293, 0.6053], ["Ga", 0.5, 0.0028, 0.6019], ["Ga", 0.6756, 0.3431, 0.6049], ["Ga", 0.8427, 0.6696, 0.6043], ["Ga", 0.829, 0.1616, 0.6039], ["N", 0.1703, 0.6719, 0.5897], ["N", 0.3349, 0.0038, 0.589], ["N", 0.1707, 0.1722, 0.5913], ["N", 0.3367, 0.5024, 0.5898], ["N", 0.4991, 0.8359, 0.5894], ["N", 0.5068, 0.3361, 0.5903], ["N", 0.6721, 0.6679, 0.5922], ["N", 0.8257, 0.9956, 0.5896], ["N", 0.6686, 0.1714, 0.5908], ["N", 0.8393, 0.5055, 0.5885], ["N", 0.0038, 0.8393, 0.5903], ["N", 0.9974, 0.3277, 0.5901], ["Ga", 0.1678, 0.668, 0.5478], ["Ga", 0.3335, 0.0008, 0.5476], ["Ga", 0.1679, 0.1684, 0.5487], ["Ga", 0.334, 0.4998, 0.5484], ["Ga", 0.5001, 0.8335, 0.5479], ["Ga", 0.5014, 0.3342, 0.5486], ["Ga", 0.6673, 0.6666, 0.5494], ["Ga", 0.8313, 0.999, 0.548], ["Ga", 0.6675, 0.1683, 0.5485], ["Ga", 0.8333, 0.5006, 0.5475], ["Ga", 0.0, 0.8336, 0.5481], ["Ga", 0.9997, 0.3316, 0.5482], ["N", 0.0, 0.5, 0.5344], ["N", 0.1667, 0.8333, 0.5344], ["N", 0.0, 0.0, 0.5344], ["N", 0.1667, 0.3333, 0.5344], ["N", 0.3333, 0.6667, 0.5344], ["N", 0.3333, 0.1667, 0.5344], ["N", 0.5, 0.5, 0.5344], ["N", 0.6667, 0.8333, 0.5344], ["N", 0.5, 0.0, 0.5344], ["N", 0.6667, 0.3333, 0.5344], ["N", 0.8333, 0.6667, 0.5344], ["N", 0.8333, 0.1667, 0.5344], ["Ga", 0.0, 0.5, 0.4922], ["Ga", 0.1667, 0.8333, 0.4922], ["Ga", 0.0, 0.0, 0.4922], ["Ga", 0.1667, 0.3333, 0.4922], ["Ga", 0.3333, 0.6667, 0.4922], ["Ga", 0.3333, 0.1667, 0.4922], ["Ga", 0.5, 0.5, 0.4922], ["Ga", 0.6667, 0.8333, 0.4922], ["Ga", 0.5, 0.0, 0.4922], ["Ga", 0.6667, 0.3333, 0.4922], ["Ga", 0.8333, 0.6667, 0.4922], ["Ga", 0.8333, 0.1667, 0.4922], ["N", 0.1667, 0.6667, 0.4785], ["N", 0.3333, 1.0, 0.4785], ["N", 0.1667, 0.1667, 0.4785], ["N", 0.3333, 0.5, 0.4785], ["N", 0.5, 0.8333, 0.4785], ["N", 0.5, 0.3333, 0.4785], ["N", 0.6667, 0.6667, 0.4785], ["N", 0.8333, 1.0, 0.4785], ["N", 0.6667, 0.1667, 0.4785], ["N", 0.8333, 0.5, 0.4785], ["N", 0.0, 0.8333, 0.4785], ["N", 1.0, 0.3333, 0.4785], ["Ga", 0.1667, 0.6667, 0.4363], ["Ga", 0.3333, 1.0, 0.4363], ["Ga", 0.1667, 0.1667, 0.4363], ["Ga", 0.3333, 0.5, 0.4363], ["Ga", 0.5, 0.8333, 0.4363], ["Ga", 0.5, 0.3333, 0.4363], ["Ga", 0.6667, 0.6667, 0.4363], ["Ga", 0.8333, 1.0, 0.4363], ["Ga", 0.6667, 0.1667, 0.4363], ["Ga", 0.8333, 0.5, 0.4363], ["Ga", 0.0, 0.8333, 0.4363], ["Ga", 1.0, 0.3333, 0.4363], ["N", 0.0, 0.5, 0.4225], ["N", 0.1667, 0.8333, 0.4225], ["N", 0.0, 0.0, 0.4225], ["N", 0.1667, 0.3333, 0.4225], ["N", 0.3333, 0.6667, 0.4225], ["N", 0.3333, 0.1667, 0.4225], ["N", 0.5, 0.5, 0.4225], ["N", 0.6667, 0.8333, 0.4225], ["N", 0.5, 0.0, 0.4225], ["N", 0.6667, 0.3333, 0.4225], ["N", 0.8333, 0.6667, 0.4225], ["N", 0.8333, 0.1667, 0.4225], ["Ga", 0.0, 0.5, 0.3804], ["Ga", 0.1667, 0.8333, 0.3804], ["Ga", 0.0, 0.0, 0.3804], ["Ga", 0.1667, 0.3333, 0.3804], ["Ga", 0.3333, 0.6667, 0.3804], ["Ga", 0.3333, 0.1667, 0.3804], ["Ga", 0.5, 0.5, 0.3804], ["Ga", 0.6667, 0.8333, 0.3804], ["Ga", 0.5, 0.0, 0.3804], ["Ga", 0.6667, 0.3333, 0.3804], ["Ga", 0.8333, 0.6667, 0.3804], ["Ga", 0.8333, 0.1667, 0.3804], ["N", 0.1667, 0.6667, 0.3666], ["N", 0.3333, 1.0, 0.3666], ["N", 0.1667, 0.1667, 0.3666], ["N", 0.3333, 0.5, 0.3666], ["N", 0.5, 0.8333, 0.3666], ["N", 0.5, 0.3333, 0.3666], ["N", 0.6667, 0.6667, 0.3666], ["N", 0.8333, 1.0, 0.3666], ["N", 0.6667, 0.1667, 0.3666], ["N", 0.8333, 0.5, 0.3666], ["N", 0.0, 0.8333, 0.3666], ["N", 1.0, 0.3333, 0.3666], ["H", 0.3333, 1.0, 0.3447], ["H", 0.1667, 0.1667, 0.3447], ["H", 0.3333, 0.5, 0.3447], ["H", 0.5, 0.8333, 0.3447], ["H", 0.6667, 0.6667, 0.3447], ["H", 0.6667, 0.1667, 0.3447], ["H", 0.8333, 0.5, 0.3447], ["H", 0.0, 0.8333, 0.3447], ["H", 1.0, 0.3333, 0.3447], ["Ga", 0.9986, 0.4999, 0.0018], ["Ga", 0.1669, 0.8317, 0.0028], ["Ga", 0.0019, 0.0082, 0.0023], ["Ga", 0.1648, 0.3315, 0.0021], ["Ga", 0.3274, 0.6588, 0.0006], ["Ga", 0.3243, 0.1561, 0.0001], ["Ga", 0.4949, 0.4937, 0.0022], ["Ga", 0.6673, 0.8305, 0.0051], ["Ga", 0.495, 0.9879, 0.9962], ["Ga", 0.6636, 0.3401, 0.9981], ["Ga", 0.8416, 0.668, 0.9976], ["Ga", 0.8242, 0.1595, 0.9961], ["N", 0.1677, 0.6656, 0.0157], ["N", 0.3374, 0.997, 0.014], ["N", 0.1695, 0.1701, 0.016], ["N", 0.332, 0.4976, 0.0155], ["N", 0.498, 0.8264, 0.0135], ["N", 0.4928, 0.3257, 0.0136], ["N", 0.6693, 0.6629, 0.0122], ["N", 0.8275, 0.999, 0.0148], ["N", 0.6593, 0.1656, 0.0103], ["N", 0.8322, 0.5006, 0.0141], ["N", 0.0003, 0.8383, 0.0144], ["N", 0.9923, 0.3265, 0.0128], ["Ga", 0.1669, 0.6666, 0.0567], ["Ga", 0.3348, 0.0002, 0.0556], ["Ga", 0.168, 0.1676, 0.0569], ["Ga", 0.3328, 0.4997, 0.0567], ["Ga", 0.4985, 0.833, 0.056], ["Ga", 0.4989, 0.331, 0.0556], ["Ga", 0.6681, 0.6655, 0.0559], ["Ga", 0.8336, 0.0017, 0.0565], ["Ga", 0.6653, 0.1666, 0.0538], ["Ga", 0.833, 0.5001, 0.0557], ["Ga", 0.9997, 0.8339, 0.0559], ["Ga", 0.9981, 0.3317, 0.0553], ["N", 0.0, 0.5, 0.0697], ["N", 0.1667, 0.8333, 0.0697], ["N", 0.0, 0.0, 0.0697], ["N", 0.1667, 0.3333, 0.0697], ["N", 0.3333, 0.6667, 0.0697], ["N", 0.3333, 0.1667, 0.0697], ["N", 0.5, 0.5, 0.0697], ["N", 0.6667, 0.8333, 0.0697], ["N", 0.5, 0.0, 0.0697], ["N", 0.6667, 0.3333, 0.0697], ["N", 0.8333, 0.6667, 0.0697], ["N", 0.8333, 0.1667, 0.0697], ["Ga", 0.0, 0.5, 0.1118], ["Ga", 0.1667, 0.8333, 0.1118], ["Ga", 0.0, 0.0, 0.1118], ["Ga", 0.1667, 0.3333, 0.1118], ["Ga", 0.3333, 0.6667, 0.1118], ["Ga", 0.3333, 0.1667, 0.1118], ["Ga", 0.5, 0.5, 0.1118], ["Ga", 0.6667, 0.8333, 0.1118], ["Ga", 0.5, 0.0, 0.1118], ["Ga", 0.6667, 0.3333, 0.1118], ["Ga", 0.8333, 0.6667, 0.1118], ["Ga", 0.8333, 0.1667, 0.1118], ["N", 0.1667, 0.6667, 0.1256], ["N", 0.3333, 1.0, 0.1256], ["N", 0.1667, 0.1667, 0.1256], ["N", 0.3333, 0.5, 0.1256], ["N", 0.5, 0.8333, 0.1256], ["N", 0.5, 0.3333, 0.1256], ["N", 0.6667, 0.6667, 0.1256], ["N", 0.8333, 1.0, 0.1256], ["N", 0.6667, 0.1667, 0.1256], ["N", 0.8333, 0.5, 0.1256], ["N", 0.0, 0.8333, 0.1256], ["N", 1.0, 0.3333, 0.1256], ["Ga", 0.1667, 0.6667, 0.1677], ["Ga", 0.3333, 1.0, 0.1677], ["Ga", 0.1667, 0.1667, 0.1677], ["Ga", 0.3333, 0.5, 0.1677], ["Ga", 0.5, 0.8333, 0.1677], ["Ga", 0.5, 0.3333, 0.1677], ["Ga", 0.6667, 0.6667, 0.1677], ["Ga", 0.8333, 1.0, 0.1677], ["Ga", 0.6667, 0.1667, 0.1677], ["Ga", 0.8333, 0.5, 0.1677], ["Ga", 0.0, 0.8333, 0.1677], ["Ga", 1.0, 0.3333, 0.1677], ["N", 0.0, 0.5, 0.1815], ["N", 0.1667, 0.8333, 0.1815], ["N", 0.0, 0.0, 0.1815], ["N", 0.1667, 0.3333, 0.1815], ["N", 0.3333, 0.6667, 0.1815], ["N", 0.3333, 0.1667, 0.1815], ["N", 0.5, 0.5, 0.1815], ["N", 0.6667, 0.8333, 0.1815], ["N", 0.5, 0.0, 0.1815], ["N", 0.6667, 0.3333, 0.1815], ["N", 0.8333, 0.6667, 0.1815], ["N", 0.8333, 0.1667, 0.1815], ["Ga", 0.0, 0.5, 0.2237], ["Ga", 0.1667, 0.8333, 0.2237], ["Ga", 0.0, 0.0, 0.2237], ["Ga", 0.1667, 0.3333, 0.2237], ["Ga", 0.3333, 0.6667, 0.2237], ["Ga", 0.3333, 0.1667, 0.2237], ["Ga", 0.5, 0.5, 0.2237], ["Ga", 0.6667, 0.8333, 0.2237], ["Ga", 0.5, 0.0, 0.2237], ["Ga", 0.6667, 0.3333, 0.2237], ["Ga", 0.8333, 0.6667, 0.2237], ["Ga", 0.8333, 0.1667, 0.2237], ["N", 0.1667, 0.6667, 0.2374], ["N", 0.3333, 1.0, 0.2374], ["N", 0.1667, 0.1667, 0.2374], ["N", 0.3333, 0.5, 0.2374], ["N", 0.5, 0.8333, 0.2374], ["N", 0.5, 0.3333, 0.2374], ["N", 0.6667, 0.6667, 0.2374], ["N", 0.8333, 1.0, 0.2374], ["N", 0.6667, 0.1667, 0.2374], ["N", 0.8333, 0.5, 0.2374], ["N", 0.0, 0.8333, 0.2374], ["N", 1.0, 0.3333, 0.2374], ["H", 0.3333, 1.0, 0.2594], ["H", 0.1667, 0.1667, 0.2594], ["H", 0.3333, 0.5, 0.2594], ["H", 0.5, 0.8333, 0.2594], ["H", 0.6667, 0.6667, 0.2594], ["H", 0.6667, 0.1667, 0.2594], ["H", 0.8333, 0.5, 0.2594], ["H", 0.0, 0.8333, 0.2594], ["H", 1.0, 0.3333, 0.2594], ["O", 0.8304, 0.2736, 0.9099], ["Be", 0.9147, 0.5279, 0.8034], ["Be", 0.2794, 0.4054, 0.7703], ["O", 0.1797, 0.3607, 0.9616], ["Be", 0.3397, 0.4844, 0.9487], ["Be", 0.4555, 0.0109, 0.9343], ["Be", 0.1997, 0.0877, 0.7326], ["O", 0.0317, 0.5622, 0.7812], ["O", 0.4878, 0.8247, 0.8416], ["O", 0.3374, 0.2164, 0.7336], ["O", 0.0309, 0.5343, 0.9635], ["O", 0.3183, 0.9799, 0.9205], ["Be", 0.448, 0.7085, 0.7113], ["O", 0.9077, 0.5101, 0.6889], ["O", 0.9633, 0.6077, 0.8324], ["O", 0.3637, 0.1647, 0.6432], ["Be", 0.0381, 0.807, 0.6593], ["Be", 0.1844, 0.6757, 0.7869], ["Be", 0.9127, 0.8271, 0.9419], ["O", 0.2771, 0.8044, 0.7646], ["O", 0.7274, 0.8856, 0.8142], ["Be", 0.6674, 0.7516, 0.9297], ["Be", 0.3117, 0.5714, 0.8103], ["Be", 0.3519, 0.8278, 0.835], ["O", 0.8243, 0.9458, 0.6894], ["O", 0.966, 0.0077, 0.6404], ["Be", 0.375, 0.3017, 0.7061], ["Be", 0.0328, 0.3054, 0.8403], ["Be", 0.0896, 0.5726, 0.8377], ["Si", 0.1507, 0.6148, 0.901], ["O", 0.995, 0.1893, 0.6817], ["O", 0.0207, 0.5075, 0.6403], ["O", 0.0696, 0.2052, 0.8203], ["O", 0.2703, 0.276, 0.6813], ["O", 0.8011, 0.6567, 0.8684], ["O", 0.5165, 0.5161, 0.873], ["Be", 0.1644, 0.5146, 0.6554], ["O", 0.3177, 0.4321, 0.8306], ["O", 0.1265, 0.9323, 0.7487], ["Si", 0.8869, 0.0563, 0.6621], ["O", 0.246, 0.6795, 0.8177], ["O", 0.7807, 0.0996, 0.6444], ["Be", 0.6845, 0.3359, 0.7649], ["Si", 0.8846, 0.5097, 0.6551], ["O", 0.2579, 0.1009, 0.9631], ["O", 0.3395, 0.9577, 0.8368], ["O", 0.1001, 0.69, 0.7228], ["O", 0.3533, 0.4847, 0.9153], ["O", 0.7325, 0.2578, 0.7458], ["Be", 0.7274, 0.1844, 0.9323], ["Si", 0.5999, 0.3589, 0.8066], ["O", 0.4698, 0.6193, 0.6878], ["O", 0.2205, 0.4907, 0.7825], ["Be", 0.4085, 0.3189, 0.7598], ["Be", 0.4089, 0.7658, 0.9421], ["Be", 0.4752, 0.4849, 0.8409], ["O", 0.6286, 0.096, 0.6912], ["Si", 0.3457, 0.0192, 0.6567], ["Si", 0.4053, 0.1189, 0.8441], ["O", 0.8028, 0.8751, 0.9415], ["Si", 0.9801, 0.2943, 0.9032], ["O", 0.3509, 0.0015, 0.6901], ["Si", 0.9832, 0.9452, 0.7504], ["O", 0.7798, 0.1152, 0.9576], ["Be", 0.4102, 0.6419, 0.9084], ["Be", 0.0903, 0.2093, 0.9487], ["Be", 0.4161, 0.3409, 0.6637], ["O", 0.0231, 0.284, 0.8717], ["Be", 0.0262, 0.6687, 0.9499], ["O", 0.9998, 0.0821, 0.9676], ["O", 0.4559, 0.1703, 0.8761], ["O", 0.1625, 0.5352, 0.6878], ["O", 0.3106, 0.6155, 0.9613], ["Be", 0.5705, 0.5472, 0.6826], ["O", 0.6678, 0.6074, 0.9215], ["O", 0.1444, 0.5951, 0.8683], ["O", 0.1592, 0.3727, 0.6434], ["O", 0.4555, 0.9136, 0.9589], ["Si", 0.5652, 0.8269, 0.8125], ["O", 0.4752, 0.4848, 0.9624], ["O", 0.4889, 0.017, 0.6422], ["Si", 0.5861, 0.4626, 0.941], ["O", 0.0642, 0.8286, 0.8682], ["O", 0.7409, 0.383, 0.6423], ["O", 0.8304, 0.1243, 0.7286], ["O", 0.9476, 0.9962, 0.7806], ["O", 0.6709, 0.4178, 0.9623], ["O", 0.9603, 0.2644, 0.7759], ["O", 0.9981, 0.8494, 0.686], ["Be", 0.6699, 0.5921, 0.8836], ["O", 0.7614, 0.4149, 0.7942], ["Be", 0.8591, 0.8865, 0.8079], ["O", 0.2649, 0.2687, 0.7838], ["O", 0.5766, 0.1546, 0.9284], ["O", 0.3224, 0.6547, 0.6428], ["Be", 0.0665, 0.8128, 0.8991], ["O", 0.5348, 0.9158, 0.7874], ["O", 0.4581, 0.7307, 0.7442], ["O", 0.2959, 0.1788, 0.8356], ["O", 0.49, 0.4727, 0.6438], ["O", 0.5147, 0.3931, 0.6916], ["O", 0.8521, 0.8191, 0.7339], ["O", 0.3127, 0.7076, 0.9119], ["Be", 0.1375, 0.4926, 0.9511], ["Si", 0.0489, 0.5429, 0.708], ["Be", 0.4631, 0.6193, 0.7658], ["Be", 0.0597, 0.4342, 0.7904], ["O", 0.0957, 0.4582, 0.9175], ["Be", 0.1619, 0.8073, 0.7436], ["O", 0.4923, 0.3449, 0.917], ["O", 0.5432, 0.2144, 0.8235], ["O", 0.5731, 0.4724, 0.8205], ["O", 0.1919, 0.8847, 0.6433], ["O", 0.051, 0.0845, 0.7293], ["Be", 0.5073, 0.2109, 0.9057], ["O", 0.1629, 0.8223, 0.9635], ["O", 0.9966, 0.1784, 0.9229], ["Si", 0.4451, 0.865, 0.7585], ["Be", 0.9894, 0.1523, 0.7908], ["O", 0.0564, 0.9096, 0.9253], ["O", 0.9159, 0.6674, 0.6422], ["O", 0.0293, 0.4196, 0.8237], ["O", 0.4487, 0.8195, 0.6893], ["Si", 0.9364, 0.7288, 0.8473], ["Si", 0.8454, 0.8054, 0.6981], ["Si", 0.8875, 0.2712, 0.7459], ["O", 0.6004, 0.8042, 0.6432], ["Be", 0.4301, 0.426, 0.8982], ["Be", 0.472, 0.9739, 0.7004], ["Si", 0.2408, 0.2675, 0.8188], ["O", 0.4196, 0.4732, 0.7547], ["O", 0.5407, 0.3188, 0.7727], ["Si", 0.2041, 0.962, 0.9431], ["O", 0.8985, 0.7003, 0.9598], ["O", 0.922, 0.8088, 0.8199], ["O", 0.5104, 0.9876, 0.7348], ["Si", 0.4639, 0.725, 0.6634], ["O", 0.4758, 0.6644, 0.7985], ["O", 0.5323, 0.7497, 0.9274], ["O", 0.0607, 0.6811, 0.9157], ["Be", 0.8723, 0.0461, 0.9451], ["Be", 0.6689, 0.112, 0.7236], ["Be", 0.6396, 0.0832, 0.6601], ["O", 0.998, 0.4096, 0.7297], ["Be", 0.1505, 0.2883, 0.6709], ["Be", 0.9386, 0.1014, 0.7112], ["O", 0.7229, 0.6645, 0.6865]]}, "definitions": "The barrier for holes is the channel's valence edge less the insulator's, and that for electrons is the insulator's conduction edge less the channel's. By our own rule, the glass's valence edge passes over one filled level for every 20 anions, which in oxides usually puts it 0.2 to 0.7 eV under the highest, and with nitrogen can put it further. Its conduction edge passes over up to as many empty levels that are spread over fewer than ten atoms.", "run_times": ["r²SCAN and HSE06 on the channel's crystal (4 atoms): 11 s on 16 vCPUs (Intel Xeon).", "melt, quench and vibrations of the glass with PET-MAD, 6 runs (138 atoms): 3,272 to 3,628 s each on 4 vCPUs (AMD EPYC).", "r²SCAN relaxation of the glass in the DFT code, 6 runs (138 atoms): 117 to 315 s each on 16 vCPUs (AMD EPYC).", "levels of the glass in the DFT code, once with HSE06 and twice with dielectric-dependent PBE0, 6 runs (138 atoms): 166 to 280 s each on 16 vCPUs (AMD EPYC, Intel Xeon).", "melt and quench of the insulator on the channel with PET-MAD, 10 runs (315 atoms): 1,705 to 2,707 s each on 16 vCPUs (AMD EPYC).", "r²SCAN relaxation of the stack in the DFT code, 10 runs (405 atoms): 248 to 1,138 s each on 16 vCPUs (AMD EPYC, Intel Xeon)."]}